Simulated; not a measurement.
{"formula": "ZnBe3O4", "space_group": "I-42m", "property": "surface energy and band edges", "of": {"face": "(1 0 3)", "terminations": ["half a plane of Zn, with O at 0.29 Å beneath it as cut", "half a plane of Zn, with O at 0.29 Å beneath it as cut"]}, "method": {"name": "r²SCAN on a slab, with HSE06 for the band edges that are marked so", "program": "dft", "known_error": "In our tests on ten faces, ionisation energies were on average 0.4 eV off in HSE06 and 0.8 in r²SCAN, and up to 1.1 and 1.7 too low (MgO), and seven faces' affinities 0.3 and 0.4 eV off on average, and up to 0.9 and 1.2; the surface energy is untested."}, "notes": ["The band edges are the crystal's own, and leave out the face's states in the gap, which either side may hold.", "The cut leaves half of one plane on each side, and a face that ends in a whole plane can have very different values.", "The cut breaks 13.8 Be–O (1.65 to 1.68 Å) and 6.9 Zn–O (1.92 Å) bonds per nm², for the two new faces together.", "The slab's two sides end in the same planes, but their atoms may lie differently, so its energy and stress are their means, and any pair of numbers has one for each.", "The slab is bare and stoichiometric. A learned potential (PET-OMat) chose its cut and starting positions, from which r²SCAN relaxed it, with its middle held. A reconstruction may have been missed.", "The remaining notes are on the crystal's structure and ground state.", "The gap in r²SCAN is typically 20 to 30% too narrow, by our tests."], "caution": "Some of these results are doubtful; see the notes after them.", "values": {"mean_surface_energy_J_per_m2": 1.72, "ionisation_energy_eV": [6.52, 6.53], "electron_affinity_eV": [1.36, 1.37], "ionisation_energy_hse06_eV": [7.28, 7.28], "electron_affinity_hse06_eV": [0.91, 0.91], "empty_surface_states_below_conduction_bottom_eV": 1.42, "mean_tensile_surface_stress_averaged_over_directions_N_per_m": 0.9, "outer_atoms_move_out_from_slab_middle_A": [{"Zn": 0.05}, {"Zn": 0.05}]}, "structure": {"cell": {"a": 4.021, "c": 7.839}, "sites": [["Zn", "2a", 0, 0, 0], ["Be", "2b", 0, 0, 0.5], ["Be", "4d", 0, 0.5, 0.25], ["O", "8i", 0.2209, 0.2209, 0.3631]], "relaxed_in": "r²SCAN", "starting_structure": "a calculated one from the Materials Project", "slab": {"atoms": 128, "thickness_A": 17.5, "surface_cell": {"a": 7.47, "b": 8.04, "gamma": 74.4}}}, "ground_state": {"method": "r²SCAN", "program": "dft", "energy_above_hull_meV_per_atom": 83, "magnetic_order": "none"}, "notes_on_the_results": {"notes": ["Relaxing moves Zn atoms by up to 1.2 Å, so the values are of a face that has rearranged, and may no longer end as it was cut.", "Another cut of this face gives 1.79 J/m², as the mean of its two sides."]}, "run_times": {"this_property": ["The learned potential PET-OMat, first guess at the structure, which DFT may not use (8 atoms): 9 s on 4 vCPUs (Intel Xeon).", "The learned potential PET-OMat, screening and relaxations of candidate slabs, 3 runs (at most 128 atoms): from 80 s (1 face) to 7.0 min (12 faces) on 16 vCPUs (AMD EPYC), summing to 10 min.", "r²SCAN relaxation in a fixed cell, 2 runs (cell with vacuum): 19 s (32 atoms, 16 k-points, 4 steps) and 79 s (64 atoms, 8 k-points, 5 steps) on 4 vCPUs (Intel Xeon).", "r²SCAN relaxation in a fixed cell, 6 runs (cell with vacuum): from 23 s to 67 s (both of those: 80 atoms, 6 k-points, 5 steps) on 16 vCPUs (AMD EPYC), summing to 4.6 min.", "r²SCAN single point, 7 runs: from 6 s (8 atoms, 225 k-points) to 46 s (64 atoms, 10 k-points, cell with vacuum) on 4 vCPUs, summing to 2.5 min.", "r²SCAN single point, 13 runs: from 14 s (80 atoms, 4 k-points, cell with vacuum) to 3.9 min (128 atoms, 56 k-points, cell with vacuum) on 16 vCPUs (AMD EPYC), summing to 9.8 min.", "r²SCAN single point with band energies, 4 runs (cell with vacuum): from 22 s (48 atoms, 25 k-points, bands at 24 k-points) to 97 s (128 atoms, 9 k-points, bands at 20 k-points) on 16 vCPUs (AMD EPYC), summing to 4.5 min.", "r²SCAN single point with band energies, 2 runs (8 atoms, bands at 1 k-point): 5 s (75 k-points) and 5 s (5×5×5 k-mesh) on 4 vCPUs (AMD EPYC).", "HSE06 single point with band energies (8 atoms, 75 k-points, bands at 1 k-point): 6 s on 16 vCPUs (AMD EPYC).", "HSE06 single point, 4 runs (cell with vacuum): from 21 s (32 atoms, 9 k-points) to 64 s (80 atoms, 4 k-points) on 16 vCPUs (AMD EPYC), summing to 3.3 min.", "Together these used 9.0 vCPU-hours.", "These runs were for 4 cuts of its faces together."]}}